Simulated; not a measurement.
{"formula": "CaTa2O6", "space_group": "Pnma", "property": "the electronic and static permittivities, Born charges and optical vibrations at Γ", "method": {"name": "the dielectric response, starting from the crystal as relaxed in r²SCAN+D4", "program": "our DFT code", "run_in": "r²SCAN+D4", "as_run": ["Our DFT code calculated the response to a field by perturbation theory in r²SCAN, and the vibrations at Γ from displacements in r²SCAN+D4, for the relaxed crystal."], "by_quantity": ["birefringence: r²SCAN, of the electrons alone, at long wavelengths; in size", "electronic permittivity: r²SCAN", "refractive index: r²SCAN, of the electrons alone, at long wavelengths"], "in_general": "Perturbation theory gives the electronic permittivity and, except in most magnets, the Born charges. Where it can't take the ground state's functional, another stands in. Harmonic vibrations give the ions' part. Against measurements, r²SCAN's electronic permittivity was typically 5% off (HSE06's 2%), at worst 31% high or 66% low, and the top frequency 3%. Across 120 crystals, r²SCAN's static permittivity was typically 4% off below 20, and 21% above. Our DFT code gives the electrons' response and force constants. A repeat uses VASP. Our own scripts take slopes where runs give only forces or Berry phases, impose symmetry and sum rules, find the modes, and apply Gonze and Lee's formulas."}, "notes": ["Our DFT code calculated the response to a field by perturbation theory in r²SCAN, and the vibrations at Γ from displacements in r²SCAN+D4, for the relaxed crystal."], "structure": {"cell": {"a": 11.073, "b": 7.491, "c": 5.347}, "sites": [["Ca", "4c", 0.0419, 0.25, 0.0416], ["Ta", "8d", 0.1412, 0.5057, 0.5384], ["O", "4c", 0.1451, 0.25, 0.4473], ["O", "4c", 0.3781, 0.25, 0.1647], ["O", "8d", 0.0242, 0.541, 0.2708], ["O", "8d", 0.2119, 0.0616, 0.8715]], "relaxed_in": "r²SCAN+D4", "starting_structure": "a measured one from the Crystallography Open Database"}, "values": {"electronic_permittivity": "4.56 (in r²SCAN)", "static_permittivity": 38.5, "refractive_index": "2.136 (in r²SCAN)", "birefringence": "0.181 (in r²SCAN)", "lowest_optical_vibration_at_Γ_in_cm⁻¹": 50, "highest_vibration_at_Γ_without_the_longitudinal_shift_in_cm⁻¹": 909, "highest_vibration_at_Γ_with_the_longitudinal_shift_in_cm⁻¹": 909}, "notes_on_the_results": {"notes": ["Electronic permittivity ε∞, with the ions held: 4.68 along a, 4.89 along b and 4.12 along c, with a mean of 4.56. Well below the gap and above the vibrations, the mean gives a refractive index of 2.136, and the birefringence is 0.181.", "Born charges in e, as means over directions: Ca +2.62 (principal values +2.29, +2.40 and +3.16), Ta +6.89 (principal values +5.35, +7.41 and +7.92), O1 −2.92 (principal values −5.93, −1.59 and −1.24), O2 −2.90 (principal values −5.61, −1.77 and −1.32), O3 −2.55 (principal values −3.76, −2.21 and −1.68), O4 −2.74 (principal values −5.25, −1.78 and −1.18).", "Static permittivity, with the ions free and the cell held: 40.9 along a, 59.2 along b and 15.4 along c, with a mean of 38.5. Of the 33.9 that the ions add to the mean, 10.3 comes from the vibration at 128 cm⁻¹ (kinetic energy 63% Ta and 27% O), 5.08 from that at 209 cm⁻¹ (55% O and 44% Ca) and 4.08 from that at 217 cm⁻¹ (73% O and 19% Ca). The lowest vibration that adds 0.1 or more is at 108 cm⁻¹ (65% Ta, 22% O and 13% Ca), and adds 3.89. The polar vibrations' mean frequency, weighted by what each adds and taken over inverse squares, is 160 cm⁻¹.", "Optical vibrations at Γ, without the longitudinal shift, run from 50 to 909 cm⁻¹, and number 105. The lowest one's kinetic energy is 93% Ta, and the highest one's 99% O. With the field that a long polar wave brings, the polar vibrations reach 897 cm⁻¹ at most, so the highest frequency is still the 909 of one that isn't polar."]}, "run_times": {"this_calculation": ["Our DFT code, r²SCAN+D4 finite-difference Γ-point phonons with their ground state (36 atoms, 24 k-points): 8.4 min on 16 vCPUs (Intel Xeon).", "Our DFT code, r²SCAN DFPT permittivity and Born charges with their ground state (36 atoms, 24 k-points, 128-point k-mesh for the field's response in a reduced basis): 4.8 min on 16 vCPUs (Intel Xeon).", "Together these used 3.5 vCPU-hours."]}}